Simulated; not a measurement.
{"formula": "DyPt3B", "space_group": "P4mm", "property": "Raman spectrum", "method": {"name": "harmonic modes at Γ, from force constants by perturbation theory in r²SCAN", "program": "Our DFT code, with our own scripts for the modes and their symmetries", "known_error": "In our tests on 8 metals, half of 23 measured Raman lines were met within 2.1%, but three were 13 to 15% off."}, "notes": ["Only a few kinds of bond are examined in naming a mode's motion, so it may also stretch others.", "The lines' areas aren't calculated.", "The k-points can move a metal's low modes far: in our tests a denser mesh raised one by half in one metal, and made a large imaginary one real in another.", "Our tests of these vibrations against measurement had no crystal with a partly filled 4f shell in the core.", "The values leave out spin–orbit coupling.", "The remaining notes are on the crystal's structure and ground state.", "Dy is calculated as trivalent, with its 4f electrons held in the core, so their moment and levels are left out. Its PAW file is pslibrary's, regenerated with an added f projector that was set by agreement with VASP.", "The ground state's values with spin–orbit coupling are our DFT code's without it, plus the changes that VASP finds in r²SCAN, since our DFT code can't add it with our PAW files that hold 4f electrons in the core."], "caution": "Some of these results are doubtful; see the notes after them.", "values": {"lines_allowed_by_symmetry": 8, "strongest_line_cm-1": null, "strongest_line_percent_of_area": null, "strongest_line_efficiency_1e-9_per_cm_per_sr": null, "total_efficiency_1e-9_per_cm_per_sr": null, "lines": [{"frequency_cm-1": 68, "symmetry": "A1", "kinetic_energy_and_motion": "Dy 76%, Pt 23%"}, {"frequency_cm-1": 76, "symmetry": "E", "kinetic_energy_and_motion": "Pt 64%, Dy 36%"}, {"frequency_cm-1": 122, "symmetry": "B1", "kinetic_energy_and_motion": "Pt 100%"}, {"frequency_cm-1": 131, "symmetry": "E", "kinetic_energy_and_motion": "Pt 60%, Dy 40%"}, {"frequency_cm-1": 155, "symmetry": "A1", "kinetic_energy_and_motion": "Pt 97%"}, {"frequency_cm-1": 163, "symmetry": "E", "kinetic_energy_and_motion": "Pt 94%"}, {"frequency_cm-1": 433, "symmetry": "E", "kinetic_energy_and_motion": "B 96%; stretches Pt–B"}, {"frequency_cm-1": 620, "symmetry": "A1", "kinetic_energy_and_motion": "B 97%; stretches Pt–B"}], "optical_modes_by_where_symmetry_allows_them": {"Raman": "B1", "Raman and infrared": "3A1 + 4E"}}, "structure": {"cell": {"a": 3.952, "c": 5.041}, "sites": [["Dy", "1a", 0, 0, 0], ["Pt", "1b", 0.5, 0.5, 0.1229], ["Pt", "2c", 0.5, 0, 0.5233], ["B", "1b", 0.5, 0.5, 0.716]], "relaxed_in": "r²SCAN", "starting_structure": "a calculated one from the Open Quantum Materials Database"}, "ground_state": {"method": "r²SCAN", "program": "our DFT code", "energy_above_hull_meV_per_atom": 0, "magnetic_order_without_4f_moments": "none"}, "notes_on_the_results": {"notes": ["In r²SCAN the crystal has no gap, so any laser would be in resonance.", "A separate calculation of its harmonic spectrum, by frozen waves, found no imaginary mode at its own wavevectors."]}, "run_times": {"this_property": ["Our DFT code, r²SCAN DFPT Γ-point phonons with their ground state (5 atoms, 1,134 k-points): 3.8 min on 16 vCPUs (AMD EPYC)."]}}